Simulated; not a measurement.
{"formula": "KNaFeCl4", "space_group": "P2_1", "property": "effective masses", "method": {"name": "r²SCAN+U+rVV10 without spin–orbit coupling or phonons, as the bare bands' conductivity masses, averaged over each edge's carriers at 300 K", "program": "The DFT code and BoltzTraP2 26.3.1"}, "notes": ["A carrier's mass is the harmonic mean over directions.", "The distance to the next band is the least at one k-point, among the states within 0.1 eV of the edge.", "The moments are held in their order, which a real crystal may have lost at 300 K. Another order, even of nearly the same energy, can halve or double a heavy mass.", "Values are capped at 50 mₑ. A heavier mass is only rough, and the interpolation's noise can make it far too light.", "These masses can depend strongly on the U, and with the same U two codes differed by a quarter in one of our tests. Real carriers in such a crystal may hop as small polarons, which are left out.", "The remaining notes are on the crystal's structure and ground state.", "In our tests on five chlorides and bromides, the gap in r²SCAN with a U was up to 1.5 eV too narrow.", "r²SCAN+U+rVV10 can choose the wrong magnetic order, or give one to a crystal that really has none.", "With a U, an order of the d orbitals can distort a crystal far more than it really does."], "caution": "Some of these results are doubtful; see the notes after them.", "structure": {"cell": {"a": 6.792, "b": 6.832, "c": 8.133, "beta": 107.31}, "sites": [["K", "2a", 0.2494, 0, 0.0607], ["Na", "2a", 0.2187, 0.0008, 0.5559], ["Fe", "2a", 0.2443, 0.4836, 0.3288], ["Cl", "2a", 0.0087, 0.7357, 0.2735], ["Cl", "2a", 0.0117, 0.7354, 0.732], ["Cl", "2a", 0.4322, 0.4413, 0.136], ["Cl", "2a", 0.4656, 0.3688, 0.5858]], "relaxed_in": "r²SCAN+U+rVV10 (U = 2.5 eV on Fe)", "starting_structure": "a calculated one from the Alexandria database"}, "values": {"electron_mass_mₑ": 27, "electron_masses_by_direction_mₑ": {"along a": 15, "along b": 26, "normal to the ab plane": "over 50"}, "electron_density_of_states_mass_mₑ": 12, "effective_density_of_conduction_states_at_300_K_per_cm3": 1.1e+21, "conduction_bottom_at": "Γ", "distance_to_the_next_conduction_band_of_its_spin_eV": 0.23, "hole_mass_mₑ": "over 50", "hole_masses_by_direction_mₑ": {"along b": "over 50", "at 2° from c": "over 50", "at 2° from the normal to the bc plane": "over 50"}, "hole_density_of_states_mass_mₑ": 26, "effective_density_of_valence_states_at_300_K_per_cm3": 3.3e+21, "valence_top_at": "Γ", "distance_to_the_next_valence_band_of_its_spin_eV": 0.83}, "ground_state": {"method": "r²SCAN+U+rVV10", "program": "dft", "energy_above_hull_meV_per_atom": 67, "magnetic_order": "antiferromagnetic"}, "notes_on_the_results": {"notes": ["Electrons, whose edge lies at Γ: 15.0 mₑ along a, 26.2 along b and 200 normal to the ab plane, with a harmonic mean of 27.3. Their density-of-states mass, with all bands and valleys, is 12.5 mₑ. At the edge's own wavevector, the next band of its spin lies 0.36 eV higher. Among the states within 0.1 eV of the edge, that vertical distance falls to about 0.23 eV.", "Holes, whose edge lies at Γ: 64 mₑ along b, 150 at 2° from c and 1700 at 2° from the normal to the bc plane, with a harmonic mean of 130. Their density-of-states mass, with all bands and valleys, is 25.7 mₑ. At the edge's own wavevector, the next band of its spin lies 0.85 eV lower. Among the states within 0.1 eV of the edge, that vertical distance falls to about 0.83 eV.", "The remaining notes are on the crystal's structure and ground state.", "The crystal's relaxation moved far from the starting structure.", "The crystal's relaxation began in space group P2_1/m with 14 atoms in the primitive cell, and didn't keep that symmetry."], "on_the_method": {"known_error": "We have no test on magnets or on bands as narrow as its electrons' and holes', whose masses depend strongly on the functional and the U, and whose real carriers often hop as small polarons."}}, "run_times": {"this_property": ["r²SCAN+U+rVV10 single point with band energies, 5 runs (14 atoms, 120 k-points, spin-polarised): from 42 s (bands at 44 k-points) to 1.9 min (bands at 320 k-points) on 16 vCPUs (Intel Xeon), summing to 6.5 min.", "BoltzTraP2, band interpolation and Boltzmann transport (14 atoms, 8 bands, 84 irreducible k-points): 4 s on 4 vCPUs (AMD EPYC).", "Together these used 1.7 vCPU-hours."]}}